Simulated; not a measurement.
{"step": "N–H → bare N + H on a nearby anion, in a cell of charge +1", "site": "a dangling bond on N, backed by two Si", "place": "3.7 Å into the amorphous Si₄O₅N₂ from interface 2, Si(001) under Si₄O₅N₂", "stack": "Si₄O₅N₂ on Si(001)", "series": ["H that leaves one passivated site, to end on a nearby anion (at H146, a dangling bond on N, backed by two Si) in a stack of Si₄O₅N₂ on Si(001), by the charge", "the step X–H → bare X + H on a nearby anion, in a cell of charge +1 (X is the site's own atom), at the dangling bonds in a stack of Si₄O₅N₂ on Si(001)"], "model": "The clean cell has 236 atoms and is 11.5 × 11.5 Å in the plane. It repeats 18 Å of Si and 11 Å of amorphous Si₄O₅N₂, with no vacuum. In the plane the Si has r²SCAN's lattice constant (a = 5.444 Å). The film is one small, fully bonded network of about 2.4 g/cm³, which stands in for the glass. The channel's atoms with one, two and three bonds to O or N number 4, 4 and 1 at interface 1, and 4, 5 and 3 at interface 2. The cell is one of 48 networks that were annealed by switching bonds under a model of springs, with six H atoms on chosen sorts of site. The learned potential PET-MAD relaxed the lowest, and r²SCAN chose among eight for a low energy, a clean gap, a small field in the channel and a usual density. The cell was aged until 47 anneals and pushes with PET-MAD proposed nothing that r²SCAN put 0.01 eV lower. r²SCAN then relaxed its atoms and its period. A real interface has many local structures, and this is only one.", "method": "Plane-wave PAW DFT in our DFT code, with waves that fade out about a cutoff of 510 eV and end at 561, the one k-point (¼, ¼, ¼) and 0.01 eV of Gaussian smearing. A model of springs sketched routes for this step, with its possible partners and the sides from which they meet. A learned potential followed those, and proposed 3 routes. The meta-GGA r²SCAN took a single point at each one's top, and relaxed the ends of each, with all atoms free in a fixed lattice. It ran a climbing-image nudged elastic band of five inner images on 2 of them, and the one with about the lowest top is given, with a preference for the named bonds and for low ends. The values in the screened hybrid HSE06 and the double range-separated hybrid HISS are single points on r²SCAN's structures. A charge's periodic images are removed by this study's own solution of Komsa and Pasquarello's model for layered dielectrics. A band edge is the bulk's in the same functional, lined up by the potential in its layer. Every functional's start, top and end were solved with a search for lower electronic states. This is one step at one site of one model, and another mechanism can be lower. The energies have no vibrations, tunnelling or temperature.", "known_errors": "Against 10 measured activation energies of H₂'s reaction with dangling bonds and of the H's loss, with zero-point terms, HSE06 was 0.35 eV off on average (16% of their size). That missed our marks, but beat predicting no change between like cases. The others' mean misses were: HISS 0.36 eV (17%), r²SCAN 0.39 eV (18%). At the Si and Ge of a channel, its barriers counted from H₂ in the gas were on average 0.33 eV too low (21%), and its energies to free an H atom 0.48 eV too high (18%). Some of the measured barriers count from H₂ dissolved in the oxide, which could move that first error by 0.1 eV (6%) either way. Those are all in Si, SiGe, SiC or SiO₂, and no other material's, passivant's or step's energy was checked. In 162 cases drawn at random, a wider search from another seed found a top over 0.1 eV lower in r²SCAN for 11, by up to 1.05 eV (65% of its barrier). In 124 cases, VASP's r²SCAN barrier on the same structures differed by 0.01 eV on average (0.9%).", "notes": ["The hybrids' values are single points on r²SCAN's path.", "In r²SCAN another route's end, with the products placed otherwise, lies 0.05 eV under this one's, so the barrier from there is that much higher.", "In HSE06, HISS and r²SCAN throughout the step a carrier stays in the stack's own bands, or on atoms further from the site, so the reacting atoms have another charge than the cell's, and the energies have no correction."], "conventions": "The reaction energy is the end's less the start's. Each is this route's own local minimum, with the reactants or the products side by side, and their lowest form can lie well under it. Atoms keep their numbers in the clean stack, but for added ones and the site's own H, which follow those, and z runs across the layers. Each near atom is given in one periodic image, so a bond may cross the cell's edge. An IAO charge is an atom's charge in our DFT code's intrinsic atomic orbitals. This thin cell's gap is wider than the bulk's, so it can hold a carrier on atoms that it would leave in a thick layer.", "bonds_in_r²SCAN": {"broken": ["N145–H237"], "formed": ["O217–H237"]}, "barrier_eV": {"HSE06": 2.96, "HISS": 3.16, "r²SCAN": 2.96}, "reverse_barrier_eV": {"HSE06": 0.35, "HISS": 0.42, "r²SCAN": 0.37}, "reaction_energy_eV": {"HSE06": 2.6, "HISS": 2.74, "r²SCAN": 2.59}, "agreement_of_the_functionals": {"spread_of_the_barrier": "0.20 eV, or 7% of HSE06's barrier", "all_give_the_reaction_energy_one_sign": true}, "paths": {"r²SCAN": {"distance_along_it_angstrom": [0.0, 0.84, 1.49, 2.29, 3.17, 4.18, 5.12], "uncorrected_energy_eV": [0.0, 0.16, 0.78, 2.96, 2.81, 2.71, 2.59], "lengths_angstrom": {"N145–H237": [1.01, 1.02, 1.03, 1.66, 2.5, 3.17, 3.51], "O217–H237": [3.15, 2.66, 1.98, 1.08, 0.98, 0.97, 0.99]}}}, "hydrogen's_vibrations_in_r²SCAN": {"moving_atoms_with_all_others_held": ["H237"], "harmonic_modes_per_cm": {"start": [401, 1041, 3456], "top": ["319i", 1261, 2144], "end": [514, 1156, 3195]}, "zero_point_energy_to_add_eV": {"barrier": {"H": -0.093, "D": -0.065}, "reverse_barrier": {"H": -0.091, "D": -0.064}, "reaction_energy": {"H": -0.002, "D": -0.001}}}, "rates": {"about": "Estimates as (kT/h) exp(−barrier/kT), with any zero-point term above, and with no entropy or tunnelling. They are for atoms that already lie as at that end, so the supply of a reactant isn't in them. A barrier under 0.15 eV has none, nor has a path with no top between its ends, or an end that is held or that lies over a dip. The isotope ratio is from the harmonic partition functions of the modes above. An error of 0.1 eV is a factor of 18 at 125 °C, and of 6 at 400 °C.", "forward at 125 °C": {"log10_per_second": {"HSE06": -23.4, "HISS": -25.9, "r²SCAN": -23.4}, "spread_in_decades": 2.5, "rate_over_that_with_D_for_every_moving_H": 2.7}, "forward at 400 °C": {"log10_per_second": {"HSE06": -8.3, "HISS": -9.8, "r²SCAN": -8.3}, "spread_in_decades": 1.5, "rate_over_that_with_D_for_every_moving_H": 2.0}, "reverse at 125 °C": {"log10_per_second": {"HSE06": 9.6, "HISS": 8.8, "r²SCAN": 9.4}, "spread_in_decades": 0.8, "rate_over_that_with_D_for_every_moving_H": 2.5}, "reverse at 400 °C": {"log10_per_second": {"HSE06": 11.2, "HISS": 10.7, "r²SCAN": 11.1}, "spread_in_decades": 0.5, "rate_over_that_with_D_for_every_moving_H": 1.9}}, "electrons_in_HSE06": {"gap of Si, eV": 1.13, "start": {"iao_charges": {"H237": 0.34, "N145": -1.06, "O217": -0.91}, "hirshfeld_spins": {"Si10": 0.02, "Si12": 0.02, "Si30": 0.02, "Si4": 0.02}}, "top": {"iao_charges": {"H237": 0.4, "N145": -1.18, "O217": -0.8}, "hirshfeld_spins": {"Si10": 0.02, "Si29": 0.02, "Si30": 0.02, "Si4": 0.01}}, "end": {"iao_charges": {"H237": 0.4, "N145": -1.18, "O217": -0.76}, "hirshfeld_spins": {"Si29": 0.02, "Si10": 0.01, "Si30": 0.01, "Si4": 0.01}}}, "ends_in_r²SCAN": {"start": [{"atom": "H237", "bonds_angstrom": {"N145": 1.011}}, {"atom": "N145", "bonds_angstrom": {"H237": 1.011, "Si153": 1.71, "Si151": 1.713}, "bond_angles_degrees": [118.1, 118.3, 121.0]}, {"atom": "O217", "bonds_angstrom": {"Si153": 1.639, "Si170": 1.64}, "bond_angles_degrees": [130.1]}], "end": [{"atom": "H237", "bonds_angstrom": {"O217": 0.988}}, {"atom": "N145", "bonds_angstrom": {"Si153": 1.612, "Si151": 1.642}, "bond_angles_degrees": [115.1]}, {"atom": "O217", "bonds_angstrom": {"H237": 0.988, "Si170": 1.746, "Si153": 1.808}, "bond_angles_degrees": [110.5, 120.6, 126.3]}]}, "near_atoms_in_r²SCAN_angstrom": {"start": {"H237": [1.48, -1.2, -0.16], "O217": [-0.99, 0.45, 0.89], "N145": [1.52, -0.63, 0.68], "Si153": [0.14, -0.43, 1.67], "Si170": [-0.89, 1.94, 0.2], "O190": [0.05, 1.85, -1.12], "Si151": [2.79, 0.51, 0.83], "N130": [-0.5, -1.91, 2.3], "O221": [0.7, 0.45, 2.93], "N124": [2.24, 2.17, 0.43], "N141": [-0.21, 3.04, 1.33], "O196": [2.51, 1.11, -1.93], "O194": [-2.37, 2.52, -0.15], "O228": [-3.12, -1.11, 1.91], "Si181": [-2.19, -2.29, 2.52], "O235": [4.06, -0.05, -0.03], "O227": [3.03, -1.43, -2.26], "N123": [3.28, 0.57, 2.46], "Si162": [2.03, 1.22, 3.45], "O208": [-3.78, 1.5, 1.73], "Si159": [-4.24, -0.03, 1.47], "Si166": [-3.4, 2.93, 1.06], "N143": [-4.73, -0.12, -0.18]}, "top, those over 0.1 Å from the start": {"H237": [0.0, 0.0, 0.0], "O217": [-0.82, 0.37, 0.6], "N145": [1.44, -0.59, 0.59], "Si153": [0.3, -0.52, 1.77], "Si170": [-0.86, 2.03, 0.13], "O190": [0.08, 1.98, -1.18], "O221": [0.64, 0.45, 3.04]}, "end, those over 0.1 Å from the start": {"H237": [-1.89, 0.1, 1.22], "N145": [1.5, -0.6, 0.59], "Si153": [0.33, -0.51, 1.69], "O228": [-3.02, -1.0, 1.87]}}, "other_routes_in_r²SCAN": ["Its end relaxed to the start's bonds, or most of the way.", "Its top lies 0.05 eV over the given one's."], "run_times": ["r²SCAN relaxation in our DFT code (236 atoms): 60 s on 16 vCPUs (AMD EPYC).", "r²SCAN single point with a search for lower states in our DFT code, 4 runs (236 atoms): 93 to 343 s each on 16 vCPUs (AMD EPYC, Intel Xeon).", "sketches of the reaction's routes from a model of springs: 2 s on 2 vCPUs (AMD EPYC).", "searches for saddles and their ends with a learned potential, and not DFT (236 atoms): 20 s on one shared H100.", "r²SCAN single point in our DFT code, 3 runs (236 atoms): 51 to 249 s each on 16 vCPUs (AMD EPYC, Intel Xeon).", "r²SCAN relaxation of a reaction's end in our DFT code, 6 runs (236 atoms): 146 to 683 s each on 16 vCPUs (Intel Xeon).", "r²SCAN elastic band in our DFT code, 2 runs (236 atoms): 1,582 to 2,381 s each on 16 vCPUs (AMD EPYC 9755, Intel Xeon).", "HSE06 single point with a search for lower states in our DFT code, 3 runs (236 atoms): 638 to 1,210 s each on 32 vCPUs (AMD EPYC, Intel Xeon).", "HSE06 single point with a search for lower states in our DFT code (236 atoms): 26 s on one H200.", "HISS single point with a search for lower states in our DFT code, 3 runs (236 atoms): 402 to 494 s each on 32 vCPUs (AMD EPYC).", "HISS single point with a search for lower states in our DFT code (236 atoms): 46 s on one H200.", "r²SCAN displacements of hydrogen in our DFT code, 3 runs (236 atoms): 200 to 348 s each on 16 vCPUs (AMD EPYC, Intel Xeon, Intel Xeon 6975P-C)."]}